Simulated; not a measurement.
{"formula": "C2H10N2O8P2Zn2", "space_group": "C2/c", "property": "band gap under pressure", "method": {"name": "r²SCAN+rVV10, from cells of slightly less and more volume with the shape and atoms relaxed, at 0 K", "program": "dft", "known_error": "In our tests of r²SCAN on nine mostly stiff crystals without moments, the gap's dE/d ln V was on average 1.0 eV from the measured one and its dE/dP 7 meV per GPa, though a soft crystal's error per GPa can be many times that."}, "notes": ["The remaining notes are on the crystal's structure and ground state.", "The gap in r²SCAN+rVV10 is typically 20 to 30% too narrow, by our tests."], "structure": {"cell": {"a": 14.634, "b": 8.638, "c": 9.962, "beta": 131.78}, "sites": [["N", "8f", 0.1203, 0.208, 0.2845], ["H", "8f", 0.0735, 0.2213, 0.1474], ["H", "8f", 0.1171, 0.3127, 0.33], ["H", "8f", 0.0983, 0.0284, 0.7964], ["H", "8f", 0.1092, 0.0836, 0.455], ["H", "8f", 0.2108, 0.1843, 0.3479], ["Zn", "8f", 0.1421, 0.3965, -0.0011], ["C", "8f", 0.0689, 0.0786, 0.3154], ["P", "8f", 0.1223, 0.3219, 0.6837], ["O", "8f", 0.0121, 0.2637, 0.9369], ["O", "8f", 0.1449, 0.4476, 0.8121], ["O", "8f", 0.142, 0.3884, 0.5601], ["O", "8f", 0.207, 0.1826, 0.7824]], "relaxed_in": "r²SCAN+rVV10", "starting_structure": "a measured one from the Crystallography Open Database"}, "values": {"gap_slope_with_pressure_meV_per_GPa": 61.0, "gap_slope_with_log_volume_eV": -2.16, "least_direct_gap_slope_with_log_volume_eV": -2.16, "hydrostatic_bulk_modulus_GPa": 35.4}, "ground_state": {"method": "r²SCAN+rVV10", "program": "dft", "energy_above_hull_meV_per_atom": 47, "band_gap_eV": 4.9, "magnetic_order": "none"}, "notes_on_the_results": {"notes": ["With 2% less and more volume (steps of 0.02 in ln V), and the shape and atoms relaxed, the pressure changes by +0.73 and −0.69 GPa, which is a bulk modulus of 35.4 GPa. Each 1% of volume changes a by 0.12%, b by 0.57% and c by 0.26%, and the angles too.", "The r²SCAN+rVV10 gap changes by +43 meV when squeezed and by −44 meV when stretched, so dE/d ln V is −2.16 eV and dE/dP is 61.0 meV per GPa.", "The gap stays direct, so the least direct gap has nearly the same slope."]}, "run_times": {"this_property": ["r²SCAN+rVV10 relaxation in a fixed cell, 9 runs (52 atoms, 96 k-points): from 24 s (1 step) to 88 s (7 steps) on 16 vCPUs, summing to 6.3 min.", "r²SCAN+rVV10 single point with band energies, 3 runs (52 atoms, 24 k-points, bands at 49 k-points): 12 to 23 s each on 16 vCPUs, summing to 53 s.", "Together these used 1.9 vCPU-hours."]}}